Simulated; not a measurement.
{"film": "amorphous In–Ga–Zn oxide (In:Ga:Zn = 1:1:4)", "defect": "one added Cl", "series": "Added Cl atoms in amorphous In–Ga–Zn oxide (In:Ga:Zn = 1:1:4), from site to site", "method": "Plane-wave PAW DFT in our DFT code, at the one k-point (¼, ¼, ¼) and at the film's own fixed lattice. r²SCAN found the structures, with the middle of a smooth cutoff at 330 eV in the searches and then at 540 eV. HSE06, DD-PBE0 and HISS are single points at those structures, at 510 eV. DD-PBE0 has 1/ε∞ = 0.272 of exact exchange, by the film's calculated ε∞, and HISS is a double range-separated hybrid. An even number of electrons was relaxed without spin, and then tested for a lower magnetic state in r²SCAN, but not in the hybrids. \"HSE06, relaxed\" is no single point, but has each structure converged again in HSE06. At each charge DFT relaxed starting structures about the site. Where a first round of those gave a form of the wanted sort, with an even number of electrons, a learned potential proposed more. The lowest form of that sort was taken, which needn't be the lowest in the cell. Where hops were searched, it then settled, step by step, into any lower minimum that it reaches with its charge kept, either over less than 0.2 eV or, if that minimum is no hop away, by a way no higher than its lowest hop. The film wasn't annealed about it. Only the ion Cl⁻ was searched, between the film's atoms or in the place of an O that it pushes out. The first starts lay within about 3.5 Å of the chosen O, and were followed wherever they relaxed to. A formation energy has the Fermi level at the same method's conduction edge, counts Cl from ½Cl₂ at rest, and has Kumagai and Oba's correction for a charge's images. The edges are from a 2×2×2 mesh through Γ. Electrons that spread over more than a quarter of the atoms are the band's, and give no value. Atoms' charges and spins, lengths and harmonic wavenumbers are r²SCAN's, the last with all but the defect's own atoms held. A free energy adds the ideal gases, those atoms' modes and an O₂'s spin states, less the chosen O's three modes for each O of the film that those atoms include or replace, and no other change in the film's vibrations or edges. To see whether the glass itself had relaxed, each of r²SCAN's forms was undone and relaxed, which can miss a gain. A form one hop away wasn't, and may include one. It's the end of a hop that was recorded, and others may end lower. In, Ga and Zn count as bonded to O, F or N within 2.65, 2.35 and 2.5 Å, and to Cl within 0.35 more. Two anions are bonded within 2.1 Å, or 2.3 with Cl. A metal's count of O leaves out an added O₂. Its bond to O is broken or made if it passes that length by 0.15 Å on both sides. Coordinates are in Å from the middle of the defect's anions, or from the O that has most of a lone hole, as are a form's distances to the chosen site and to other forms. The film's change leaves out any atom that is added or taken out, with its bonds.", "film's_making": "The film is modelled by 6 cubic, periodic and stoichiometric cells of 156 atoms, with no surface and no hydrogen of their own. A learned potential cooled each from a melt, at 10 K/ps from 1,900 to 700 K, at no pressure. 2 more of this film's cells were dropped for beginning to crystallise. r²SCAN relaxed the cells to zero pressure, though a cube keeps a shear stress of about 1 GPa, and aged them: it put a vacancy (neutral, and +2) or a proton at each O, or a hydride beside each metal atom, relaxed, undid that and relaxed again, and kept any form that was over 0.04 eV lower with no O–O or metal–metal bond. A wider search can still find lower ones. A sputtered or ALD film isn't made so, and its structure may differ.", "known_errors": "At 30 sites of ten such defects in three compositions, r²SCAN's search was repeated with up to twice the starts and other random shakes. Of their 55 forms, 51 kept their energy within 0.05 eV. The other four differed by 0.3 to 0.5 eV (20 to 35% of r²SCAN's mean gap), two each way, so a search can miss a lower form. In cells four times as large, relaxed again in r²SCAN at the lower cutoff and with no new search, 55 formation energies moved by 0.13 eV, and 39 levels by 0.12 (root mean squares; both about 9% of that gap). Those of charged added O, of two holes and of two trapped electrons moved by up to 0.5. At the same structures, 16 r²SCAN levels differed in VASP by 0.04 eV, and 47 formation energies by 0.08 (root mean squares; 3 and 6% of that gap).", "lab_check": "No energy or level of this defect in an amorphous film was compared with a measurement, so those and their trends with composition are unchecked. In crystals, the enthalpies of making ZnCl₂, GaCl₃ and InCl₃ from their metals' oxides and Cl₂, with O₂ given off, were compared with measured ones, at 298 K and with r²SCAN's harmonic modes. HSE06's were 0.06 eV off for each Cl (a root mean square; 25% of these small enthalpies), within our bar of 0.2 eV, r²SCAN's 28%, DD-PBE0's 24% and HISS's 9%. HSE06's changes between metals were off by 12% of the measured changes, within our bar of 50%. None has dispersion, which would lower these open crystals, so errors may cancel there. HSE06's gap of amorphous InGaZnO₄ is 21% under measured ones, and DD-PBE0's and HISS's are 8 to 9% over.", "cell": {"atoms": "In12 Ga12 Zn48 O84", "side_Å": 12.46, "film's_density_g/cm³": 5.7}, "site": "cell 3, site 145, an O that was chosen at random, apart from its cell's others", "cell's_gap_eV": {"r²SCAN": 1.22, "HSE06": 2.38, "DD-PBE0": 3.29, "HISS": 3.27, "HSE06, relaxed": 2.44}, "calculated_static_permittivity_in_the_correction": 12.2, "charges": [{"charge": "−1", "starting_structures": "54", "it_is": "a chloride ion", "its_anions": [{"atom": "Cl", "its_metals_(and_how_many_O_each_has)": "Zn at 2.49 Å (4 O), Zn at 2.59 Å (4 O), Zn at 2.60 Å (4 O)", "Bader_charge_e": -0.7}], "from_the_chosen_site_Å": 6.53, "film's_change": {"furthest_move": "O by 0.51 Å", "move_over_0.5_Å": "1 O"}, "atoms_within_3.5_Å_xyz": "Cl 0.00 0.00 0.00; Zn -2.13 1.24 -0.40; Zn 2.18 -1.19 -0.71; Zn 1.65 0.22 2.00; O -1.56 2.02 1.33; O 2.12 -1.53 1.33; Ga -1.43 0.57 2.61; O -2.29 0.15 -1.99; O -1.74 -2.51 -0.31; O 2.68 0.78 -1.42; O 1.61 2.23 1.68; O 1.04 -2.57 -1.68; Zn 2.41 2.28 -0.17; O 0.14 0.15 3.37; O 0.82 3.25 -0.73; Ga -2.46 -1.70 -1.82", "its_own_atoms'_wavenumbers_cm⁻¹": [231, 187, 112], "formation_energy_eV": {"r²SCAN": -0.98, "HSE06": -0.84, "DD-PBE0": -1.27, "HISS": -1.34, "HSE06, relaxed": -0.87}, "of_which_the_images'_correction_in_r²SCAN_eV": 0.13, "to_add_for_a_free_energy_eV": {"against": "1 bar of Cl₂", "100 °C": 0.33}}], "note_on_the_runs": "A run of rough relaxations has up to four, with the time of all and the steps of the longest.", "run_times": ["rough r²SCAN relaxations of a search, in our DFT code, 16 runs (156 to 157 atoms): 58 to 1,538 s each on 4 vCPUs (AMD EPYC, Intel Xeon).", "relaxations with a learned potential, and not DFT (157 atoms): 7 s on one shared H100.", "r²SCAN relaxation and single point, in our DFT code (157 atoms): 460 s on 8 vCPUs (Intel Xeon).", "single points in HSE06, DD-PBE0, HISS, with the search for lower states, in our DFT code (157 atoms): 57 s on one H100.", "HSE06 relaxation and single point, in our DFT code (157 atoms): 21 s on one H100.", "r²SCAN force constants by finite differences, in our DFT code, 2 runs (156 to 157 atoms): 186 to 240 s each on 8 vCPUs (AMD EPYC).", "the molecule Cl₂ in each method, with its modes, in our DFT code (2 atoms): 453 s on 8 vCPUs (Intel Xeon).", "rough r²SCAN relaxations of a search, in our DFT code (156 atoms): 44 s on 8 vCPUs (AMD EPYC).", "r²SCAN relaxation and single point, in our DFT code (156 atoms): 13 s on one H200.", "single points in HSE06, DD-PBE0, HISS, with the search for lower states, in our DFT code (156 atoms): 42 s on one H200.", "HSE06 relaxation and single point, in our DFT code (156 atoms): 19 s on one H200.", "single points in r²SCAN, HSE06, DD-PBE0, HISS, with the search for lower states, in our DFT code (156 atoms): 111 s on one H200.", "single points in HSE06, with the search for lower states, in our DFT code (156 atoms): 31 s on one H200."]}